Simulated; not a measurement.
{"formula": "Na2ZnO2", "space_group": "P2_1/c", "property": "infrared spectrum", "method": {"name": "r²SCAN, from the harmonic vibrations at Γ and the Born charges", "program": "dft", "known_error": "In our tests of r²SCAN on 200 measured infrared and Raman lines of 41 crystals, half of the frequencies were within 1.6% and nine in ten within 7%, soft ones worst, but no intensity was compared with a measurement."}, "notes": ["By symmetry, the optical modes are 15Ag + 15Bg, seen in Raman spectra alone; and 14Au + 13Bu, seen in infrared spectra alone.", "Only a few kinds of bond are examined in naming a mode's motion, so it may also stretch others.", "The lines are at their harmonic, transverse frequencies. Stability away from Γ wasn't calculated. Intensities are areas, averaged over directions and for a mole of the formula as it's written. A relative one has the largest as 100, and is null where symmetry forbids the line. Brackets give the direction of the field that is absorbed. Only the main shares of the kinetic energy are given.", "The remaining notes are on the crystal's structure and ground state.", "The gap of an oxide of Zn, Cd, In or tetravalent Sn in r²SCAN is often half the real one."], "caution": "Some of these results are doubtful; see the notes after them.", "values": {"infrared_active_lines": 27, "strongest_line_cm-1": 272, "its_intensity_km_per_mol": 273, "total_intensity_km_per_mol": 1858, "highest_polar_longitudinal_frequency_cm-1": 595, "lines": [{"frequency_cm-1": 93, "symmetry": "Ag", "relative_intensity": null, "raman_active": true, "kinetic_energy": "Zn 49%, Na 43%"}, {"frequency_cm-1": 105, "symmetry": "Bg", "relative_intensity": null, "raman_active": true, "kinetic_energy": "Zn 64%, Na 26%"}, {"frequency_cm-1": 106, "symmetry": "Au (∥ b)", "relative_intensity": 0, "raman_active": false, "kinetic_energy": "Zn 47%, O 29%, Na 24%"}, {"frequency_cm-1": 107, "symmetry": "Ag", "relative_intensity": null, "raman_active": true, "kinetic_energy": "Zn 51%, Na 30%, O 19%"}, {"frequency_cm-1": 108, "symmetry": "Bu (⊥ b)", "relative_intensity": 1, "raman_active": false, "kinetic_energy": "Na 62%, Zn 21%, O 17%"}, {"frequency_cm-1": 118, "symmetry": "Au (∥ b)", "relative_intensity": 1, "raman_active": false, "kinetic_energy": "Na 55%, Zn 32%"}, {"frequency_cm-1": 120, "symmetry": "Bu (⊥ b)", "relative_intensity": 13, "raman_active": false, "kinetic_energy": "Na 64%, Zn 30%"}, {"frequency_cm-1": 133, "symmetry": "Bg", "relative_intensity": null, "raman_active": true, "kinetic_energy": "Zn 58%, Na 31%"}, {"frequency_cm-1": 141, "symmetry": "Au (∥ b)", "relative_intensity": 0, "raman_active": false, "kinetic_energy": "Na 76%, Zn 19%"}, {"frequency_cm-1": 142, "symmetry": "Bu (⊥ b)", "relative_intensity": 0, "raman_active": false, "kinetic_energy": "Na 97%"}, {"frequency_cm-1": 143, "symmetry": "Ag", "relative_intensity": null, "raman_active": true, "kinetic_energy": "Na 94%"}, {"frequency_cm-1": 154, "symmetry": "Ag", "relative_intensity": null, "raman_active": true, "kinetic_energy": "Na 54%, Zn 38%"}, {"frequency_cm-1": 158, "symmetry": "Bg", "relative_intensity": null, "raman_active": true, "kinetic_energy": "Na 66%, Zn 28%"}, {"frequency_cm-1": 159, "symmetry": "Au (∥ b)", "relative_intensity": 3, "raman_active": false, "kinetic_energy": "Zn 53%, Na 36%"}, {"frequency_cm-1": 164, "symmetry": "Ag", "relative_intensity": null, "raman_active": true, "kinetic_energy": "Na 49%, Zn 43%"}, {"frequency_cm-1": 172, "symmetry": "Bg", "relative_intensity": null, "raman_active": true, "kinetic_energy": "Na 81%"}, {"frequency_cm-1": 173, "symmetry": "Bu (⊥ b)", "relative_intensity": 17, "raman_active": false, "kinetic_energy": "Na 68%, Zn 24%"}, {"frequency_cm-1": 188, "symmetry": "Au (∥ b)", "relative_intensity": 0, "raman_active": false, "kinetic_energy": "Na 89%"}, {"frequency_cm-1": 191, "symmetry": "Ag", "relative_intensity": null, "raman_active": true, "kinetic_energy": "Na 55%, Zn 31%"}, {"frequency_cm-1": 200, "symmetry": "Bu (⊥ b)", "relative_intensity": 0, "raman_active": false, "kinetic_energy": "Na 57%, Zn 40%"}, {"frequency_cm-1": 214, "symmetry": "Ag", "relative_intensity": null, "raman_active": true, "kinetic_energy": "Na 65%, Zn 26%"}, {"frequency_cm-1": 217, "symmetry": "Bu (⊥ b)", "relative_intensity": 25, "raman_active": false, "kinetic_energy": "Na 65%, O 23%"}, {"frequency_cm-1": 222, "symmetry": "Bg", "relative_intensity": null, "raman_active": true, "kinetic_energy": "Na 49%, Zn 40%"}, {"frequency_cm-1": 225, "symmetry": "Ag", "relative_intensity": null, "raman_active": true, "kinetic_energy": "Na 47%, O 39%"}, {"frequency_cm-1": 237, "symmetry": "Au (∥ b)", "relative_intensity": 7, "raman_active": false, "kinetic_energy": "Na 71%, Zn 23%"}, {"frequency_cm-1": 238, "symmetry": "Bg", "relative_intensity": null, "raman_active": true, "kinetic_energy": "Na 83%"}, {"frequency_cm-1": 245, "symmetry": "Ag", "relative_intensity": null, "raman_active": true, "kinetic_energy": "Na 74%, O 20%"}, {"frequency_cm-1": 246, "symmetry": "Au (∥ b)", "relative_intensity": 32, "raman_active": false, "kinetic_energy": "O 66%, Na 21%"}, {"frequency_cm-1": 247, "symmetry": "Bg", "relative_intensity": null, "raman_active": true, "kinetic_energy": "Na 40%, O 31%, Zn 28%"}, {"frequency_cm-1": 253, "symmetry": "Bg", "relative_intensity": null, "raman_active": true, "kinetic_energy": "O 57%, Na 35%"}, {"frequency_cm-1": 257, "symmetry": "Bu (⊥ b)", "relative_intensity": 0, "raman_active": false, "kinetic_energy": "Na 62%, Zn 32%"}, {"frequency_cm-1": 258, "symmetry": "Ag", "relative_intensity": null, "raman_active": true, "kinetic_energy": "O 53%, Na 35%"}, {"frequency_cm-1": 263, "symmetry": "Au (∥ b)", "relative_intensity": 13, "raman_active": false, "kinetic_energy": "O 58%, Na 37%"}, {"frequency_cm-1": 271, "symmetry": "Bg", "relative_intensity": null, "raman_active": true, "kinetic_energy": "Na 72%, Zn 18%"}, {"frequency_cm-1": 272, "symmetry": "Bu (⊥ b)", "relative_intensity": 100, "raman_active": false, "kinetic_energy": "O 71%, Na 29%"}, {"frequency_cm-1": 279, "symmetry": "Ag", "relative_intensity": null, "raman_active": true, "kinetic_energy": "O 78%, Na 19%"}, {"frequency_cm-1": 282, "symmetry": "Bg", "relative_intensity": null, "raman_active": true, "kinetic_energy": "Na 79%"}, {"frequency_cm-1": 287, "symmetry": "Au (∥ b)", "relative_intensity": 18, "raman_active": false, "kinetic_energy": "O 61%, Na 22%, Zn 17%"}, {"frequency_cm-1": 290, "symmetry": "Au (∥ b)", "relative_intensity": 22, "raman_active": false, "kinetic_energy": "Na 76%, O 23%"}, {"frequency_cm-1": 291, "symmetry": "Bu (⊥ b)", "relative_intensity": 56, "raman_active": false, "kinetic_energy": "O 84%"}, {"frequency_cm-1": 296, "symmetry": "Bg", "relative_intensity": null, "raman_active": true, "kinetic_energy": "O 69%, Na 29%"}, {"frequency_cm-1": 305, "symmetry": "Au (∥ b)", "relative_intensity": 27, "raman_active": false, "kinetic_energy": "Na 58%, O 36%"}, {"frequency_cm-1": 307, "symmetry": "Ag", "relative_intensity": null, "raman_active": true, "kinetic_energy": "O 67%, Na 32%"}, {"frequency_cm-1": 321, "symmetry": "Bg", "relative_intensity": null, "raman_active": true, "kinetic_energy": "O 91%"}, {"frequency_cm-1": 359, "symmetry": "Bu (⊥ b)", "relative_intensity": 60, "raman_active": false, "kinetic_energy": "O 77%, Na 17%"}, {"frequency_cm-1": 375, "symmetry": "Ag", "relative_intensity": null, "raman_active": true, "kinetic_energy": "O 91%", "motion": "stretches Zn–O"}, {"frequency_cm-1": 385, "symmetry": "Bu (⊥ b)", "relative_intensity": 66, "raman_active": false, "kinetic_energy": "O 76%, Zn 18%", "motion": "stretches Zn–O"}, {"frequency_cm-1": 401, "symmetry": "Au (∥ b)", "relative_intensity": 49, "raman_active": false, "kinetic_energy": "O 84%", "motion": "stretches Zn–O"}, {"frequency_cm-1": 437, "symmetry": "Bg", "relative_intensity": null, "raman_active": true, "kinetic_energy": "O 93%", "motion": "stretches Zn–O"}, {"frequency_cm-1": 489, "symmetry": "Au (∥ b)", "relative_intensity": 50, "raman_active": false, "kinetic_energy": "O 88%", "motion": "stretches Zn–O"}, {"frequency_cm-1": 502, "symmetry": "Bu (⊥ b)", "relative_intensity": 87, "raman_active": false, "kinetic_energy": "O 88%", "motion": "stretches Zn–O"}, {"frequency_cm-1": 514, "symmetry": "Ag", "relative_intensity": null, "raman_active": true, "kinetic_energy": "O 93%", "motion": "stretches Zn–O"}, {"frequency_cm-1": 516, "symmetry": "Bg", "relative_intensity": null, "raman_active": true, "kinetic_energy": "O 87%", "motion": "stretches Zn–O"}, {"frequency_cm-1": 522, "symmetry": "Au (∥ b)", "relative_intensity": 11, "raman_active": false, "kinetic_energy": "O 94%", "motion": "stretches Zn–O"}, {"frequency_cm-1": 562, "symmetry": "Bu (⊥ b)", "relative_intensity": 22, "raman_active": false, "kinetic_energy": "O 97%", "motion": "stretches Zn–O"}, {"frequency_cm-1": 573, "symmetry": "Ag", "relative_intensity": null, "raman_active": true, "kinetic_energy": "O 87%", "motion": "stretches Zn–O"}, {"frequency_cm-1": 607, "symmetry": "Bg", "relative_intensity": null, "raman_active": true, "kinetic_energy": "O 98%", "motion": "stretches Zn–O"}]}, "structure": {"cell": {"a": 7.701, "b": 5.951, "c": 5.67, "beta": 95.09}, "sites": [["Na", "4e", 0.0271, 0.2422, 0.0082], ["Na", "4e", 0.3256, 0.6472, 0.9333], ["Zn", "4e", 0.3647, 0.108, 0.8566], ["O", "4e", 0.1489, 0.5345, 0.2529], ["O", "4e", 0.4395, 0.1208, 0.2017]], "relaxed_in": "r²SCAN", "starting_structure": "a calculated one from the Materials Project"}, "ground_state": {"method": "r²SCAN", "program": "dft", "energy_above_hull_meV_per_atom": 0, "magnetic_order": "none"}, "notes_on_the_results": {"notes": ["The second strongest line, at 502 cm⁻¹, is 87% as strong as the strongest, so a small error could make them change places.", "The Born charges, as means over directions and each element's atoms, are 1.00 for Na, 1.86 for Zn and −1.93 for O. A line's dipole needn't follow from the mean Born charges, since their principal values run from −2.69 to −1.36 for O.", "The remaining notes are on the crystal's structure and ground state.", "Learned potentials relaxed some other structures of this formula and put them higher, and DFT didn't calculate them, so one may still be lower."]}, "run_times": {"this_property": ["r²SCAN DFPT Γ-point phonons, permittivity and Born charges with their ground state (20 atoms, 60 k-points, further k-points of its own for the field's response): 66 s on 16 vCPUs (Intel Xeon)."]}}